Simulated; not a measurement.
{"formula": "K4Ce3TiS8", "space_group": "R-3m", "property": "band gap", "method": {"name": "HSE06, without phonons or spin–orbit coupling", "program": "dft", "known_error": "In our tests on 44 magnetic insulators of 3d metals, HSE06 missed the measured gap, mostly an edge of absorption, by 0.7 eV on average, and was usually too wide."}, "notes": ["Whether the gap is direct is left open, since the calculated cell is nearly 4 copies of a smaller one, whose bands it folds together.", "HSE06 can hold up moments and open a false gap in a compound that is really a metal, as many with one d electron or a mixed valence are.", "The remaining notes are on the crystal's structure and ground state.", "r²SCAN leaves the 4f electron of trivalent Ce at the Fermi level, which can make an insulator a metal. A partly filled 4f shell has several states in r²SCAN, and a calculation can end in one that is up to 0.1 eV per atom above the lowest.", "r²SCAN+rVV10 can choose the wrong magnetic order, or give one to a crystal that really has none."], "caution": "The crystal's structure or ground state is in some doubt; see the notes after the results.", "structure": {"cell": {"a": 8.177, "c": 21.786}, "sites": [["K", "3a", 0, 0, 0], ["K", "9e", 0.5, 0, 0], ["Ce", "9d", 0.5, 0, 0.5], ["Ti", "3b", 0, 0, 0.5], ["S", "6c", 0, 0, 0.2385], ["S", "18h", 0.1543, 0.8457, 0.5668]], "relaxed_in": "r²SCAN+rVV10", "starting_structure": "a calculated one from the Alexandria database"}, "values": {"band_gap_eV": 2.15, "gap_type": null, "least_direct_gap_eV": null}, "ground_state": {"method": "r²SCAN+rVV10", "program": "dft", "energy_above_hull_meV_per_atom": 55, "band_gap_eV": 0.13, "magnetic_order": "ferromagnetic", "kind_of_order_is_decided_in_this_method": false}, "notes_on_the_results": {"notes": ["The remaining notes are on the crystal's structure and ground state.", "The magnetic order is undecided, since an order that lay near or below parallel spins in rougher runs has no final run on this structure.", "A distortion to a lower symmetry shifts atoms by up to 0.03 Å, which is averaged out in the structure that is given."]}, "run_times": {"this_property": ["HSE06 single point with band energies (16 atoms, 16 k-points, bands at 3 k-points, spin-polarised): 9.7 min on 16 vCPUs (Intel Xeon)."]}}